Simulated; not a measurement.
{"material": "amorphous Al₆₇La₂₆Si₇ oxide", "family": "silicate glasses and oxynitrides", "design": {"base": "Al", "second": "Si", "second_percent": 7, "third": "La", "third_percent": 26, "fourth": null, "fourth_percent": 0, "nitrogen": 0}, "nominal_atomic_percent": {"Al": 26.43, "La": 10.26, "O": 60.55, "Si": 2.76}, "method": "One cell of this glass, which learned potentials quenched from the melt and DFT then relaxed. One cell's values scatter about the glass's. Springs kept the hot anions from pairing. So fast a quench leaves more disorder than a real glass has, and the composition may really crystallise or unmix. VASP then calculated the cells in r²SCAN+rVV10 at one k-point, without spin. A cell counts as relaxed if no force is over 0.15 eV/Å. A learned potential proposes how the ions follow a strain or a field, and directions in which it slides are pinned. That can leave one cell's modulus a fifth too high. The moduli are Voigt's averages, an upper bound. Neighbours are counted within 1.32 times the cation's usual distance to its three nearest anions, and their means are over the cations. The mean bond length averages each kind of bond's median. The formation energy is from the elements' crystals and molecules, whose runs had their own cutoff and k-meshes, with no correction. The electrons' responses are plain r²SCAN's. The spectrum is of independent electrons on a finer mesh, with the empty bands raised by HSE06's shift. Tauc's line is fitted where α is 30,000 to 200,000 per cm, and no gap is given where it ends well below the cells' lowest transitions. The index is at 633 nm, from ε∞ in a finite field, with that spectrum's dispersion.", "check_against_measurements": {"summary": "Against measurements on dense films and bulk glasses of oxides and oxynitrides, this method's mean error, and its root-mean-square error in a change, were: density 1% low and 5% (45 cases); Young's modulus 18% low and 21% (29 cases); index 1% high and 3% (34 cases); dielectric constant κ 3% low and 37% (76 cases); Tauc gap 13% low and 23% (31 cases, and 1 with no value). Over amorphous materials of all sorts, they were 1% high and 2% for 50 bond lengths, and 1% high and 13% for 53 coordination numbers. No formation energy or thermal conductivity was compared.", "properties": {"density": {"bar": "met", "least_change_taken_as_resolved": "12%"}, "Young's modulus": {"bar": "missed, with an error in a change of 21% (23% among films), against a bar of 11% and 64% for predicting no change", "least_change_taken_as_resolved": "26%"}, "refractive index": {"bar": "missed, with an error in a change of 4.1% among films, against a bar of 3.5% and 19% for predicting no change", "least_change_taken_as_resolved": "7%"}, "dielectric constant κ": {"bar": "missed, with an error in a change of 37% (45% among films), against a bar of 15% and 90% for predicting no change", "least_change_taken_as_resolved": "45%"}, "Tauc gap": {"bar": "missed, with an error in a change of 23%, against a bar of 9% and 39% for predicting no change", "least_change_taken_as_resolved": "26%"}, "mean bond length": {"bar": "missed, with an error in a change of 2.7% among films, against a bar of 2% and 22% for predicting no change", "least_change_taken_as_resolved": "4%"}, "mean coordination number": {"bar": "missed, with an error in a change of 13% (15% among films), against a bar of 10% and 69% for predicting no change", "least_change_taken_as_resolved": "17%"}}}, "atoms_in_the_cell": {"Al": 26, "La": 10, "O": 60, "Si": 3}, "density_g_per_cm3": 4.063, "youngs_modulus_gpa": 101.518, "mean_coordination": 4.897, "mean_bond_length_angstrom": 2.028, "formation_energy_ev_per_atom": -3.358, "static_dielectric_constant": 12.104, "refractive_index": 1.766, "tauc_gap_ev": 6.184, "bulk_modulus_gpa": 91.67, "shear_modulus_gpa": 38.587, "electronic_dielectric_constant": 3.066, "hse06_gap_between_levels_at_gamma_ev": 5.415, "failures": [], "structure_from_the_learned_potential": {"cubic_cell_side_angstrom": 10.861, "positions_angstrom": {"Al": [[4.317, 7.862, 7.282], [2.036, 1.837, 2.937], [10.166, 8.032, 7.178], [0.925, 0.833, 0.268], [6.008, 2.71, 1.513], [5.126, 8.786, 2.994], [10.602, 8.853, 10.484], [5.841, 9.862, 5.707], [10.85, 3.353, 1.054], [0.225, 3.898, 8.698], [5.18, 0.613, 10.044], [1.606, 7.17, 0.977], [2.758, 8.888, 4.914], [10.089, 4.076, 4.883], [9.951, 5.611, 10.491], [8.772, 5.596, 7.162], [8.815, 9.813, 4.827], [6.883, 5.012, 10.69], [1.838, 9.686, 2.477], [8.443, 4.432, 2.437], [5.872, 4.856, 7.915], [0.399, 10.694, 5.058], [4.263, 6.285, 1.159], [10.422, 1.934, 6.928], [1.798, 5.047, 2.818], [3.385, 0.932, 5.158]], "La": [[7.491, 8.913, 8.804], [3.193, 3.699, 10.242], [6.559, 6.182, 4.953], [7.519, 7.741, 1.499], [7.114, 1.955, 4.961], [7.894, 2.153, 8.695], [2.166, 10.84, 8.341], [10.407, 7.165, 4.125], [2.09, 5.265, 6.269], [8.515, 0.151, 1.917]], "O": [[0.479, 0.5, 6.707], [1.81, 0.485, 1.822], [0.971, 8.853, 1.239], [4.038, 10.2, 10.456], [2.906, 10.23, 6.01], [0.661, 10.349, 10.079], [0.446, 6.898, 6.473], [5.686, 8.467, 4.637], [2.641, 5.475, 1.143], [8.969, 3.348, 3.723], [5.082, 0.414, 5.012], [3.179, 4.814, 3.937], [3.629, 2.207, 3.664], [10.327, 1.687, 0.889], [5.178, 6.352, 7.366], [3.348, 2.149, 6.432], [6.904, 1.638, 2.538], [1.143, 9.27, 4.119], [3.394, 8.382, 8.717], [10.361, 2.305, 8.642], [9.853, 4.755, 1.441], [7.495, 10.383, 5.737], [1.994, 1.821, 10.197], [1.847, 4.375, 8.318], [7.318, 3.883, 1.142], [5.747, 8.183, 10.185], [3.424, 9.252, 3.225], [8.695, 8.768, 3.424], [1.412, 3.299, 2.153], [8.479, 7.337, 7.158], [6.845, 4.153, 9.218], [5.218, 2.076, 0.118], [10.053, 8.674, 8.768], [0.368, 4.218, 10.441], [5.189, 7.08, 2.407], [3.342, 7.715, 0.408], [8.73, 1.934, 6.586], [9.2, 5.474, 5.454], [0.126, 3.456, 6.27], [8.224, 6.163, 10.627], [4.434, 3.842, 8.063], [6.097, 2.133, 7.104], [0.182, 7.004, 10.723], [3.241, 7.527, 5.879], [4.769, 3.843, 2.086], [7.926, 5.972, 3.063], [1.65, 1.0, 4.404], [5.575, 3.938, 4.612], [7.229, 4.802, 6.811], [10.104, 9.185, 5.826], [1.351, 6.779, 2.695], [8.982, 9.247, 0.326], [4.232, 1.239, 8.653], [5.551, 9.133, 7.27], [9.752, 0.291, 4.126], [0.581, 4.9, 4.141], [6.331, 9.63, 2.061], [5.217, 5.489, 10.822], [6.842, 0.223, 9.572], [9.746, 5.11, 8.592]], "Si": [[4.555, 2.318, 7.482], [4.326, 3.714, 3.628], [4.185, 8.616, 10.145]]}}, "structure_relaxed_by_dft": {"cubic_cell_side_angstrom": 10.861, "positions_angstrom": {"Al": [[4.307, 7.862, 7.277], [2.019, 1.842, 2.932], [10.169, 8.038, 7.203], [0.93, 0.837, 0.251], [6.008, 2.705, 1.494], [5.128, 8.809, 2.991], [10.615, 8.853, 10.504], [5.823, 9.88, 5.718], [10.857, 3.362, 1.046], [0.214, 3.911, 8.674], [5.169, 0.621, 10.041], [1.61, 7.17, 0.98], [2.779, 8.89, 4.899], [10.109, 4.069, 4.888], [9.953, 5.617, 10.485], [8.773, 5.608, 7.141], [8.81, 9.775, 4.851], [6.888, 5.007, 10.679], [1.842, 9.692, 2.468], [8.442, 4.394, 2.42], [5.868, 4.855, 7.891], [0.399, 10.682, 5.062], [4.271, 6.282, 1.171], [10.434, 1.922, 6.945], [1.808, 5.05, 2.828], [3.377, 0.946, 5.149]], "La": [[7.492, 8.926, 8.811], [3.182, 3.717, 10.237], [6.549, 6.195, 4.93], [7.512, 7.725, 1.506], [7.115, 1.952, 4.965], [7.906, 2.167, 8.701], [2.19, 10.816, 8.344], [10.446, 7.166, 4.165], [2.114, 5.26, 6.282], [8.518, 0.143, 1.934]], "O": [[0.503, 0.497, 6.711], [1.797, 0.49, 1.814], [0.972, 8.855, 1.233], [4.032, 10.199, 10.44], [2.919, 10.234, 6.001], [0.667, 10.347, 10.068], [0.441, 6.895, 6.506], [5.637, 8.486, 4.651], [2.65, 5.474, 1.158], [8.995, 3.336, 3.722], [5.08, 0.438, 5.014], [3.203, 4.834, 3.937], [3.612, 2.219, 3.659], [10.336, 1.689, 0.887], [5.148, 6.342, 7.348], [3.349, 2.171, 6.416], [6.896, 1.644, 2.537], [1.159, 9.275, 4.116], [3.384, 8.361, 8.72], [10.357, 2.309, 8.655], [9.854, 4.762, 1.44], [7.484, 10.382, 5.729], [2.002, 1.823, 10.179], [1.842, 4.405, 8.327], [7.344, 3.841, 1.093], [5.749, 8.182, 10.175], [3.427, 9.264, 3.206], [8.668, 8.672, 3.492], [1.414, 3.312, 2.151], [8.476, 7.354, 7.142], [6.845, 4.17, 9.194], [5.188, 2.088, 0.109], [10.025, 8.675, 8.796], [0.351, 4.222, 10.424], [5.186, 7.103, 2.41], [3.347, 7.71, 0.411], [8.744, 1.903, 6.589], [9.207, 5.472, 5.431], [0.114, 3.467, 6.312], [8.224, 6.168, 10.626], [4.424, 3.849, 8.066], [6.103, 2.165, 7.107], [0.193, 7.003, 10.716], [3.214, 7.527, 5.888], [4.806, 3.857, 2.096], [7.846, 5.91, 3.024], [1.642, 0.997, 4.4], [5.575, 3.924, 4.635], [7.225, 4.829, 6.786], [10.128, 9.195, 5.847], [1.348, 6.778, 2.699], [9.002, 9.243, 0.372], [4.238, 1.226, 8.634], [5.536, 9.139, 7.28], [9.741, 0.243, 4.11], [0.616, 4.885, 4.169], [6.36, 9.634, 2.071], [5.229, 5.49, 10.837], [6.844, 0.241, 9.594], [9.731, 5.121, 8.582]], "Si": [[4.551, 2.327, 7.476], [4.335, 3.715, 3.631], [4.182, 8.609, 10.146]]}}, "run_times": ["melt and quench on the learned potential PET-MAD-S 1.6 (with VASP's single points, to correct its pressure), 6 runs (99 to 101 atoms): 3,152 to 4,025 s each on 4 vCPUs (Intel Xeon).", "r²SCAN+rVV10 relaxation in VASP, 6 runs (99 to 101 atoms): 250 to 1,156 s each on 16 vCPUs (AMD EPYC, Intel Xeon).", "r²SCAN response to a field in VASP, 4 runs (99 to 101 atoms): 849 to 3,050 s each on 16 vCPUs (AMD EPYC, Intel Xeon).", "r²SCAN+rVV10 force constants in VASP, 4 runs (99 to 101 atoms): 585 to 1,268 s each on 16 vCPUs (AMD EPYC, Intel Xeon).", "r²SCAN+rVV10 elastic constants in VASP, 6 runs (99 to 101 atoms): 713 to 2,138 s each on 16 vCPUs (AMD EPYC, Intel Xeon).", "HSE06 levels in VASP, 4 runs (99 to 101 atoms): 231 to 324 s each on 16 vCPUs (AMD EPYC).", "r²SCAN optical spectrum in VASP, 4 runs (99 to 101 atoms): 613 to 938 s each on 16 vCPUs (AMD EPYC, Intel Xeon)."]}